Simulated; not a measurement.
{"formula": "TlAg(CO3)2", "space_group": "R-3", "property": "band gap under pressure", "method": {"name": "r²SCAN, from cells of slightly less and more volume with the shape and atoms relaxed, at 0 K", "program": "dft", "known_error": "In our tests of r²SCAN on nine mostly stiff crystals without moments, the gap's dE/d ln V was on average 1.0 eV from the measured one and its dE/dP 7 meV per GPa, though a soft crystal's error per GPa can be many times that."}, "notes": ["The slopes leave out spin–orbit coupling, which can change them.", "The remaining notes are on the crystal's structure and ground state.", "r²SCAN puts Cu's and Ag's filled d levels too high, so such a compound's gap is typically 0.8 to 1.5 eV too narrow, and can close."], "caution": "Some of these results are doubtful; see the notes after them.", "values": {"gap_slope_with_pressure_meV_per_GPa": -17.4, "gap_slope_with_log_volume_eV": 1.22, "least_direct_gap_slope_with_log_volume_eV": null, "hydrostatic_bulk_modulus_GPa": 69.8}, "structure": {"cell": {"a": 4.984, "c": 17.207}, "sites": [["Tl", "3a", 0, 0, 0], ["Ag", "3b", 0, 0, 0.5], ["C", "6c", 0, 0, 0.2593], ["O", "18f", 0.0011, 0.2586, 0.7416]], "relaxed_in": "r²SCAN", "starting_structure": "a calculated one from the Alexandria database"}, "ground_state": {"method": "r²SCAN", "program": "dft", "energy_above_hull_meV_per_atom": 0, "band_gap_eV": 1.13, "band_gap_with_spin_orbit_eV": 1.1, "magnetic_order": "none"}, "notes_on_the_results": {"notes": ["With 2% less and more volume (steps of 0.02 in ln V), and the shape and atoms relaxed, the pressure changes by +1.47 and −1.32 GPa, which is a bulk modulus of 69.8 GPa. Each 1% of volume changes a by 0.09% and c by 0.81%.", "The r²SCAN gap changes by −21 meV when squeezed and by +27 meV when stretched, so dE/d ln V is 1.22 eV and dE/dP is −17.4 meV per GPa.", "The least direct gap changes by −40 meV when squeezed and by +50 meV when stretched. Those make no single slope. The squeezed side alone gives a dE/d ln V of 2.00 eV and the stretched side 2.51, and neither counts as a result."]}, "run_times": {"this_property": ["r²SCAN relaxation in a fixed cell, 7 runs (10 atoms, 320 k-points): from 4 s (1 step) to 11 s (4 steps) on 16 vCPUs (Intel Xeon), summing to 50 s.", "r²SCAN single point with band energies, 3 runs (10 atoms, 81 k-points, bands at 50 k-points): 10 to 11 s each on 4 vCPUs (Intel Xeon), summing to 32 s.", "Together these used 15 vCPU-minutes."]}}